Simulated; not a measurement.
{"formula": "SrPdAgGe2", "space_group": "I-4m2", "property": "electric field gradients and quadrupole couplings", "method": {"name": "r²SCAN", "program": "our DFT code", "known_error": "In our tests on 74 crystals, 83 quadrupole couplings of various elements lay typically 10% from the measured ones, and within 25% four times in five, though small ones can be far off."}, "notes": ["The gradients are for atoms at rest. Vzz is the tensor's principal value of largest size. A coupling is the size of eQVzz/h, for the isotope's tabulated quadrupole moment Q (Stone, IAEA, INDC(NDS)-0833, 2021).", "The gradient at Pd is what is left of large parts that cancel. In our repeats of gradients over 0.3 × 10²¹ V/m² that passed our other checks, our DFT code's and VASP's sizes differed by over a quarter at 3 of 36 sites of Pd and 12 of 55 of Pt."], "caution": "Some of these results are doubtful; see the notes after them.", "values": {"sites": {"Sr": {"Vzz_1e21_V_per_m2": 0.11, "asymmetry": 0.0, "isotope": "87Sr", "quadrupole_coupling_size_MHz": 0.834, "highest_NQR_line_MHz": 0.139}, "Pd": {"Vzz_1e21_V_per_m2": 2.27, "asymmetry": 0.0, "isotope": "105Pd", "quadrupole_coupling_size_MHz": 36.2, "highest_NQR_line_MHz": 10.9}, "Ag": {"Vzz_1e21_V_per_m2": 2.62, "asymmetry": 0.0}, "Ge": {"Vzz_1e21_V_per_m2": 5.4, "asymmetry": 0.04, "Vzz_axis": "along c (towards a neighbouring Ge)", "isotope": "73Ge", "quadrupole_coupling_size_MHz": 25.6, "highest_NQR_line_MHz": 4.27}}}, "structure": {"cell": {"a": 4.452, "c": 10.378}, "sites": [["Sr", "2a", 0, 0, 0], ["Pd", "2c", 0, 0.5, 0.25], ["Ag", "2d", 0, 0.5, 0.75], ["Ge", "4e", 0, 0, 0.3785]], "relaxed_in": "r²SCAN", "starting_structure": "a calculated one from the Alexandria database"}, "ground_state": {"method": "r²SCAN", "program": "our DFT code", "energy_above_hull_meV_per_atom": 31, "magnetic_order": "none"}, "notes_on_the_results": {"notes": ["By Löwdin's projections, Ge's p orbital along the axis of Vzz holds 0.88 electrons, and the two across it 1.07 each on average. These counts move charge from anions to cations, so they compare only between sites with like neighbours, and to about 0.03 electron. In our tests an imbalance of under 0.2 electron followed the gradient poorly.", "At Sr, Pd and Ag, a coarser mesh of k-points may change the gradient by up to a quarter, or by 0.04 × 10²¹ V/m² where it is small."]}, "run_times": {"this_property": ["Our DFT code, r²SCAN single point with electric field gradients, 2 runs (5 atoms): 25 s (1,944 k-points) and 49 s (3,888 k-points) on 4 vCPUs (AMD EPYC).", "Our DFT code, r²SCAN single point (5 atoms, 864 k-points): 25 s on 4 vCPUs (AMD EPYC).", "Together these used 6.6 vCPU-minutes."]}}